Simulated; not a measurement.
{"formula": "CrCl3", "space_group": "C2/m", "property": "relaxed structure and ground state", "method": {"name": "r²SCAN", "program": "dft", "in_general": "The crystal is relaxed with density functional theory in a plane-wave PAW code, using r²SCAN, a meta-GGA functional, with spin. DFT starts from a learned potential's guess (PET-MAD or PET-OMat) where that lies near the starting structure, and from the starting structure too where the guess goes far. A few collinear magnetic orders are tried wherever a moment survives, and the relaxation keeps the starting symmetry unless such an order lowers it. All this is at 0 K, for perfectly ordered crystals, without zero-point energy, spin–orbit coupling, a Hubbard U or long-range dispersion forces.", "caveats": ["An early structure has it in P3₂12. This is the accepted one at room temperature, in C2/m."]}, "caution": "Some of these results are doubtful; see the notes after them.", "structure": {"cell": {"a": 6.01, "b": 10.407, "c": 6.328, "beta": 107.74}, "sites": [["Cr", "4g", 0, 0.1666, 0], ["Cl", "4i", 0.214, 0, 0.222], ["Cl", "8j", 0.249, 0.3218, 0.221]], "relaxed_in": "r²SCAN", "starting_structure": "a calculated one from the Materials Project", "before_relaxation": {"space_group": "C2/m", "cell": {"a": 6, "b": 10.383, "c": 6.29, "beta": 107.49}, "sites": [["Cr", "4g", 0, 0.1667, 0], ["Cl", "4i", 0.2135, 0, 0.2234], ["Cl", "8j", 0.2481, 0.3222, 0.2224]]}}, "values": {"volume_Å3_per_atom": 23.56, "density_g_per_cm3": 2.79, "formation_energy_eV_per_atom": -1.53, "cohesive_energy_eV_per_atom": 3.37, "band_gap_eV": 2.4, "least_direct_gap_eV": 2.52, "magnetic_order": "ferromagnetic", "net_spin_moment_μB_per_formula_unit": 3.0, "largest_atomic_spin_moment_μB": 2.71}, "notes_on_the_results": {"notes": ["Relaxed CrCl₃: space group C2/m, 8 atoms in the primitive cell, 23.56 Å³ per atom, 2.79 g/cm³", "Neighbours: Cr has 6 Cl at 2.35 Å [CrCl₆ octahedron, angles 85 to 93°]. Cl1 has 2 Cr at 2.35 Å (95° apart). Cl2 has 2 Cr at 2.35 Å (95° apart). The shortest Cr–Cr distance is 3.47 Å.", "The strongest bonds, judged by their lengths, form layers, and the shortest contact between those is Cl–Cl at 3.83 Å.", "Formation energy: −1.530 eV per atom, from antiferromagnetic bcc Cr (space group Im-3m) and Cl₂ molecules.", "Magnetism: undecided, since the lowest states are too close to rank with confidence. One has opposed spins and no net moment, and the results here are for another, which is ferromagnetic, with a net moment of 3.00 μB per formula unit (μ₀M = 0.371 T). The moments within atomic spheres, whose radii are about 0.4 of each atom's shortest bond and so grow with it, are Cr 2.71 μB.", "This is the lowest state found from 15 collinear starts. On the structure relaxed from parallel spins, rougher runs with fewer k-points give the states these energies in meV per Cr, by the share of Cr–Cr pairs that are opposed: none at 3.47 Å, all at 6.33 Å and all at 6.36 Å, 0.0; none at 3.47 Å, half at 6.33 Å and half at 6.36 Å, 0.0; parallel, 0; 1/3 at 3.47 Å, none at 6.33 Å and none at 6.36 Å, +4.6; all at 3.47 Å, all at 6.33 Å and none at 6.36 Å, +12.1. With the full k-points, and relaxed only where that promised a gain, the best other state lies within 0.1 meV per Cr of it. The gap depends on the order: in r²SCAN and on the same k-points, the other state, with opposed spins and no net moment, has a gap that is 0.17 eV wider. The list leaves out further states, from +4.6 up.", "Band gap (r²SCAN): 2.40 eV, indirect, from the zone-boundary point k = (0, 1, 0) to a point near k = (0.15, 1, 0.36). Both edges belong to the majority spin. The least direct gap within one spin is 2.52 eV, at the zone-boundary point k = (0, 1, 0). Here k is in the reciprocal axes of the conventional cell."]}, "run_times": {"this_calculation": ["r²SCAN single point, 19 runs: from 4 s (8 atoms, 32 k-points, light settings) to 9 s (16 atoms, 24 k-points, spin-polarised, light settings) on 4 vCPUs (AMD EPYC), summing to 2.0 min.", "r²SCAN single point, 2 runs (32 atoms, 12 k-points, spin-polarised, light settings): 5 to 7 s each on 16 vCPUs.", "r²SCAN relaxation, 4 runs (spin-polarised): from 6 s (8 atoms, 192 k-points, 2 steps) to 16 s (8 atoms, 216 k-points, 2 steps) on 16 vCPUs, summing to 50 s.", "r²SCAN single point with band energies, 3 runs (8 atoms, 216 k-points, spin-polarised): from 5 s (bands at 17 k-points) to 21 s (bands at 51 k-points) on 16 vCPUs, summing to 39 s.", "Together these used 35 vCPU-minutes."]}}